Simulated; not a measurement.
{"formula": "Y3Ni2Sn7", "space_group": "Cmmm", "property": "orbital make-up of the electronic states", "method": {"name": "r²SCAN, with Löwdin's projections of the states", "program": "our DFT code", "known_error": "In our tests on 61 crystals, our DFT code and VASP agreed within 0.05 eV on a centre and 1 point on a share nine times in ten, but another choice of orbitals often changes a share by 10 to 60% of itself, and typically moves a centre by 0.1 eV, or by 0.3 for an early metal's d and 0.7 for a metal's p."}, "notes": ["Our DFT code projects the states on free atoms' orbitals, made orthogonal by Löwdin's method, and our own script averages over energy, so counts and shares are approximate.", "A shell's centre is the mean energy of the middle 80% of its filled states, over all its element's atoms, and its marks are the means around their 10% and 90% points. Its count includes its share of the bonds, so a formally empty shell has one too.", "Energies are from the Fermi level, and states are counted down to −12 eV, or −17 for Y 4d, Sn 5s and Sn 5p. A shell may have gaps between its marks, so its centre is a mean and needn't be a level. Weight in a distant band can pull a mark far out, and the centre too.", "Densities of states are of both spins, and are converged to about 5%, except beside narrow peaks and in dips. Those at the Fermi level are averaged over about 0.1 eV, so beside a steep edge they take in its tail.", "The rest of the states lies in shells that aren't named, such as most elements' outer s, or in no orbital, as between the atoms. Most metals' empty p shells aren't projected on, so their neighbours' counts and shares take in part of that weight.", "The d shell of Y is wide enough to take in part of the neighbours' states, so its weight in the filled states and at the Fermi level can be too high.", "These states are calculated without spin–orbit coupling, which would split Sn 5p."], "values": {"filled_shells": {"Y 4d": {"electrons_per_atom": 2.2, "centre_eV": -2.49, "lower_mark_eV": -7.4, "upper_mark_eV": -0.4}, "Ni 3d": {"electrons_per_atom": 9.0, "centre_eV": -2.35, "lower_mark_eV": -3.5, "upper_mark_eV": -1.2}, "Sn 5s": {"electrons_per_atom": 1.4, "centre_eV": -7.74, "lower_mark_eV": -10.2, "upper_mark_eV": -3.0}, "Sn 5p": {"electrons_per_atom": 2.8, "centre_eV": -3.36, "lower_mark_eV": -7.5, "upper_mark_eV": -0.9}}, "states_at_the_fermi_level_per_eV_per_atom": 0.3, "mean_states_per_eV_per_atom_in_ranges_from_the_fermi_level": {"−1.5 to 0 eV": 0.51, "−0.3 to 0 eV": 0.37, "0 to 0.3 eV": 0.28, "0 to 1.5 eV": 0.47}, "shares_at_the_fermi_level_percent": {"Sn 5p": 38, "Y 4d": 31, "Ni 3d": 16, "Sn 5s": 10, "the rest": 5}, "states_at_the_fermi_level_per_eV_per_atom_of_its_element": {"Y 4d": 0.37, "Ni 3d": 0.28, "Sn 5s": 0.052, "Sn 5p": 0.19}}, "structure": {"cell": {"a": 4.566, "b": 27.055, "c": 4.496}, "sites": [["Y", "2a", 0, 0, 0], ["Y", "4j", 0, 0.3153, 0.5], ["Ni", "4i", 0, 0.1288, 0], ["Sn", "2c", 0.5, 0, 0.5], ["Sn", "4i", 0, 0.2188, 0], ["Sn", "4i", 0, 0.41, 0], ["Sn", "4j", 0, 0.0889, 0.5]], "relaxed_in": "r²SCAN", "starting_structure": "a calculated one from the Alexandria database"}, "ground_state": {"method": "r²SCAN", "program": "our DFT code", "energy_above_hull_meV_per_atom": 55, "magnetic_order": "none"}, "notes_on_the_results": {"notes": ["Within 1.5 eV of the Fermi level the density of states, per eV and atom and averaged over about 0.1 eV, is highest (0.75) at +1.40 eV. Within 1.5 eV of the Fermi level it is lowest (0.26) at +0.05 eV."]}, "run_times": {"this_property": ["Our DFT code, r²SCAN single point with density of states (12 atoms, 8×8×8 k-mesh, 15×15×15 k-mesh for the density of states): 97 s on 16 vCPUs (Intel Xeon)."]}}